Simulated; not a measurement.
{"formula": "BiBO3", "space_group": "P2_1/c", "property": "refractive index and optical absorption", "method": {"name": "r²SCAN with spin–orbit coupling, by independent particles, with the shift that would give HSE06's gap without the coupling, and without excitons, local fields or phonons", "program": "dft", "known_error": "In our tests it missed 15 measured gaps of compounds of Tl, Pb or Bi by 0.4 eV on average, mostly too low, and eight refractive indices were 4% too high."}, "notes": ["Each transition is smeared by 0.1 eV, which limits how well an onset is placed.", "The remaining notes are on the crystal's structure and ground state.", "With spin–orbit coupling a gap in r²SCAN is usually too narrow, so it needn't be nearer the real one than the gap without."], "structure": {"cell": {"a": 6.616, "b": 5.052, "c": 8.32, "beta": 109.25}, "sites": [["Bi", "4e", 0.2414, 0.2395, 0.1237], ["B", "4e", 0.2895, 0.7472, 0.8878], ["O", "4e", 0.1651, 0.6229, 0.4663], ["O", "4e", 0.2614, 0.0223, 0.363], ["O", "4e", 0.4296, 0.615, 0.3282]], "relaxed_in": "r²SCAN", "starting_structure": "a measured one from the Crystallography Open Database"}, "values": {"refractive_index_at_long_wavelengths": 2.07, "electronic_permittivity": 4.29, "refractive_index_at_589_nm": 2.14, "refractive_index_at_589_nm_by_polarisation": {"at 53° from a": 2.09, "along b": 2.13, "at 34° from c": 2.18}, "birefringence_at_long_wavelengths": 0.084, "birefringence_at_589_nm": 0.09, "abbe_number": 22, "onset_of_direct_absorption_at_1_per_μm_eV": 4.05, "onset_above_band_gap_eV": 0.08, "onset_of_direct_absorption_at_10_per_μm_eV": 4.35, "direct_absorption_at_589_nm_per_μm": 0, "efficiency_of_an_ideal_solar_cell_0.5_μm_thick_by_direct_absorption_percent": 0.0}, "ground_state": {"method": "r²SCAN", "program": "dft", "energy_above_hull_meV_per_atom": 0, "magnetic_order": "none"}, "notes_on_the_results": {"notes": ["Every transition is moved up by 0.74 eV, which without the coupling would make the least direct gap 4.43 eV, as in HSE06. The coupling narrows r²SCAN's least direct gap by 0.38 eV, to 3.31 eV, which the shift makes 4.05 eV. It narrows r²SCAN's band gap by 0.47 eV, and the same change turns the 4.43 eV in HSE06 into 3.96 eV.", "The polarisations' onsets lie close together: their spread, from where one reaches 1 per μm to where all do, is 0.06 eV.", "Up to 11 eV, the mean ε₂, smoothed, has peaks of 4.3 at 5.6 eV and 5.0 at 7.1 eV.", "Without the coupling, by the same functional and shift, absorption would reach 1 per μm at 4.72 eV, which is 0.29 eV above its band gap of 4.43 eV; the spread between polarisations would be 0.16 eV; the index at 589 nm would be 2.08; the Abbe number would be 28.0; a film's efficiency would be 0.0%.", "The remaining notes are on the crystal's structure and ground state.", "Without spin–orbit coupling, a wide gap in r²SCAN of an oxide of Bi is typically within about 10% of the measured edge of absorption."]}, "run_times": {"this_property": ["r²SCAN single point (20 atoms, 36 k-points): 4 s on 4 vCPUs (AMD EPYC).", "r²SCAN single point (20 atoms, 150 k-points): 10 s on 16 vCPUs (AMD EPYC).", "HSE06 single point with band energies (20 atoms, 24 k-points, bands at 3 k-points): 52 s on 16 vCPUs (AMD EPYC).", "r²SCAN+SOC single point with band energies (20 atoms, 36 k-points, with a search for the band edges): 4.2 min on 16 vCPUs (AMD EPYC).", "r²SCAN+SOC single point with independent-particle optics (20 atoms, 50 k-points, 400-point k-mesh for the optics, 116 empty bands): 23 min on 16 vCPUs (Intel Xeon).", "r²SCAN single point with independent-particle optics (20 atoms, 50 k-points, 400-point k-mesh for the optics, 58 empty bands): 71 s on 16 vCPUs (Intel Xeon).", "r²SCAN single point with independent-particle optics (20 atoms, 72 k-points, 58 empty bands): 7.3 min on 4 vCPUs (Intel Xeon).", "Together these used 8.3 vCPU-hours."]}}